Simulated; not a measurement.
{"material": "amorphous Zn₀.₈La₀.₂O₁.₁ on GaN", "family": "amorphous insulators on GaN and silicon carbide", "design": {"channel": "GaN", "host": "Zn", "guest": "La", "share": 0.2, "nitrogen": 0}, "what": "one cell of amorphous Zn₀.₈La₀.₂O₁.₁", "formula": "La12Zn48O66", "method": "Quenched from the melt with the learned potential PET-MAD, which also gave the vibrations, and relaxed with its cell in r²SCAN (our DFT code). The gap with vibrations is from one snapshot, so its difference from the gap at rest is noisy. A gap is at Γ. It passes over one filled level for every 20 anions, and up to as many empty ones that are spread over fewer than ten atoms. The optical permittivity is from r²SCAN in VASP.", "check_against_measurements": {"summary": "Barriers for holes were compared with 18 photoemission values from three groups, mostly of simple oxides on GaN. A change of insulator within one group's values was 0.63 eV off, against 1.03 eV for predicting no change, but among the metal oxides alone it was hardly better than predicting no change. Barriers for electrons failed the same check (1.6 eV off, no better than no change), and oxynitrides, the interface's own dipole and the other properties are unchecked.", "properties": {"barrier for holes": {"bar": "missed, with an error in a change of 0.63 eV, where 0.5 was allowed and predicting no change gives 1.03", "least_change_taken_as_resolved": "0.65 eV"}}, "failed": {"barrier for electrons": "an error in a change of 1.63 eV, against a bar of 0.50 and 1.60 for predicting no change"}}, "known_limit": "Against 12 measured cases on GaN and SiC, ten of this method's conduction edges were within about 0.8 eV, as often high as low. MgO's was about 3 eV too low, and that of an oxide of Al and Ti 1.5 eV too high. So a change in the barrier for electrons between insulators was no better than predicting none.", "caveats": ["By our own rule, a cell is partly crystallised if its cations' strongest Bragg peak is over half a perfect crystal's. Glassy ones have 0.15 to 0.4 of it, and some lie between.", "The hybrid's gaps of these glasses can miss those of real films by about 2 eV either way. Silica's is 9.9 eV against a measured 8.9 (Afanas'ev and Stesmans, 2000), and MgO's barriers on GaN are 2.3 eV for holes and 0.1 for electrons, against a measured 1.2 and 2.8 (Supardan and colleagues, 2019)."], "quench_ps": 15.3, "partly_crystallised": false, "density_g_cm3": 5.615, "optical_permittivity_zz": 4.054, "gap_ev": {"r2scan": 1.939, "hse06": 3.074, "dielectric_dependent_pbe0": 3.77, "dielectric_dependent_pbe0_with_vibrations": 3.688}, "cations": {"La": {"anions_around": 6.833, "median_bond_angstrom": 2.518}, "Zn": {"anions_around": 3.938, "median_bond_angstrom": 1.987}}, "largest_force_left_ev_angstrom": 0.051, "structure_from_learned_potential": {"lattice_angstrom": [[12.027, 0.0, 0.0], [0.0, 12.027, 0.0], [0.0, 0.0, 12.027]], "sites_fractional": [["Zn", 0.4101, 0.9121, 0.4844], ["O", 0.1268, 0.5211, 0.2556], ["O", 0.2297, 0.6853, 0.1518], ["O", 0.4631, 0.2849, 0.4936], ["O", 0.4221, 0.5272, 0.537], ["Zn", 0.5383, 0.3781, 0.8621], ["Zn", 0.5453, 0.0448, 0.6555], ["Zn", 0.148, 0.2711, 0.6768], ["O", 0.9452, 0.2332, 0.9187], ["La", 0.8639, 0.1997, 0.5028], ["Zn", 0.4196, 0.2758, 0.657], ["O", 0.602, 0.4653, 0.3833], ["O", 0.1108, 0.9449, 0.4273], ["Zn", 0.4458, 0.4155, 0.3964], ["O", 0.9581, 0.7634, 0.5215], ["La", 0.2525, 0.2415, 0.1726], ["Zn", 0.9955, 0.4716, 0.3354], ["O", 0.5054, 0.7718, 0.4915], ["Zn", 0.2975, 0.3977, 0.8845], ["La", 0.7125, 0.348, 0.2464], ["La", 0.7322, 0.9681, 0.8926], ["La", 0.0374, 0.0167, 0.7934], ["O", 0.2864, 0.3064, 0.7581], ["Zn", 0.745, 0.4781, 0.0128], ["Zn", 0.0079, 0.1302, 0.0282], ["O", 0.4408, 0.8549, 0.0984], ["O", 0.6693, 0.4638, 0.8759], ["Zn", 0.3503, 0.5259, 0.6792], ["Zn", 0.1419, 0.5941, 0.5409], ["O", 0.2153, 0.705, 0.4503], ["La", 0.7596, 0.0322, 0.2545], ["O", 0.395, 0.1179, 0.1198], ["Zn", 0.3781, 0.6672, 0.4546], ["O", 0.8239, 0.357, 0.0775], ["O", 0.9874, 0.7353, 0.0798], ["O", 0.6862, 0.1325, 0.6092], ["O", 0.6813, 0.1754, 0.1221], ["Zn", 0.7645, 0.9761, 0.616], ["Zn", 0.3881, 0.7184, 0.1563], ["Zn", 0.9291, 0.8868, 0.0773], ["Zn", 0.8948, 0.6291, 0.4673], ["O", 0.3754, 0.8887, 0.3263], ["Zn", 0.9391, 0.8975, 0.4387], ["Zn", 0.9346, 0.2794, 0.7685], ["Zn", 0.5412, 0.8296, 0.3414], ["O", 0.4794, 0.0552, 0.4958], ["O", 0.9188, 0.6218, 0.3098], ["O", 0.0077, 0.1455, 0.3723], ["O", 0.233, 0.1722, 0.5673], ["O", 0.7833, 0.6357, 0.9846], ["O", 0.0227, 0.5065, 0.4953], ["O", 0.6257, 0.8208, 0.9539], ["Zn", 0.7955, 0.6276, 0.7216], ["Zn", 0.6095, 0.8512, 0.1193], ["O", 0.4282, 0.1258, 0.7164], ["O", 0.0708, 0.3182, 0.1392], ["O", 0.0139, 0.1731, 0.6661], ["O", 0.888, 0.3529, 0.3407], ["Zn", 0.1434, 0.7259, 0.021], ["O", 0.7234, 0.1612, 0.8614], ["Zn", 0.1775, 0.9704, 0.0473], ["O", 0.7685, 0.8975, 0.1031], ["Zn", 0.5413, 0.1553, 0.0526], ["Zn", 0.6946, 0.2442, 0.7306], ["Zn", 0.4716, 0.8826, 0.9387], ["O", 0.5625, 0.3398, 0.7052], ["Zn", 0.9715, 0.3624, 0.0108], ["Zn", 0.7771, 0.2256, 0.9941], ["O", 0.1413, 0.9307, 0.1952], ["La", 0.3494, 0.1328, 0.8978], ["O", 0.1603, 0.8626, 0.94], ["O", 0.4182, 0.7524, 0.8606], ["O", 0.0478, 0.4024, 0.7275], ["O", 0.9264, 0.1167, 0.1665], ["O", 0.5173, 0.0363, 0.9321], ["O", 0.925, 0.8785, 0.2735], ["O", 0.9391, 0.992, 0.9604], ["Zn", 0.5665, 0.5808, 0.2639], ["O", 0.8071, 0.5524, 0.5761], ["Zn", 0.0192, 0.0171, 0.263], ["Zn", 0.3459, 0.6162, 0.937], ["Zn", 0.9733, 0.2525, 0.2473], ["Zn", 0.1287, 0.4812, 0.096], ["O", 0.2644, 0.4091, 0.0354], ["O", 0.8606, 0.9226, 0.7352], ["O", 0.4704, 0.303, 0.9871], ["La", 0.6222, 0.4783, 0.5791], ["Zn", 0.2941, 0.0479, 0.6547], ["O", 0.4121, 0.6276, 0.2983], ["La", 0.2471, 0.798, 0.778], ["O", 0.413, 0.503, 0.8252], ["O", 0.2326, 0.0196, 0.7994], ["La", 0.0898, 0.7369, 0.2796], ["O", 0.8226, 0.3296, 0.6564], ["O", 0.5846, 0.9618, 0.2554], ["O", 0.1948, 0.6325, 0.8982], ["La", 0.7991, 0.6898, 0.1732], ["Zn", 0.5852, 0.7787, 0.6287], ["O", 0.2577, 0.1296, 0.3374], ["Zn", 0.9364, 0.6406, 0.944], ["O", 0.9395, 0.6542, 0.7778], ["O", 0.3081, 0.8952, 0.602], ["Zn", 0.2397, 0.9671, 0.3176], ["O", 0.0262, 0.5059, 0.9699], ["Zn", 0.9473, 0.7916, 0.6822], ["Zn", 0.5916, 0.1696, 0.4718], ["Zn", 0.432, 0.9862, 0.1991], ["Zn", 0.3615, 0.1647, 0.4523], ["Zn", 0.1324, 0.1118, 0.4609], ["Zn", 0.9335, 0.451, 0.6193], ["O", 0.8259, 0.0022, 0.4716], ["Zn", 0.4253, 0.43, 0.0887], ["O", 0.3748, 0.3961, 0.2493], ["O", 0.629, 0.9151, 0.6905], ["Zn", 0.2841, 0.5389, 0.2557], ["La", 0.5892, 0.6419, 0.9036], ["O", 0.6389, 0.6488, 0.7019], ["O", 0.4492, 0.5875, 0.0557], ["O", 0.1728, 0.1259, 0.0196], ["Zn", 0.0985, 0.5369, 0.8054], ["O", 0.7098, 0.1971, 0.3737], ["O", 0.0904, 0.863, 0.6822], ["O", 0.6745, 0.5206, 0.1593], ["O", 0.2089, 0.5988, 0.682], ["O", 0.6245, 0.7348, 0.2457], ["Zn", 0.1642, 0.8403, 0.5374]]}, "structure_after_r2scan": {"lattice_angstrom": [[12.173, 0.147, -0.093], [0.147, 12.094, 0.184], [-0.093, 0.184, 11.779]], "sites_fractional": [["Zn", 0.4131, 0.9154, 0.4864], ["O", 0.125, 0.5218, 0.2553], ["O", 0.2289, 0.6878, 0.1557], ["O", 0.4596, 0.2808, 0.4894], ["O", 0.4235, 0.5268, 0.5371], ["Zn", 0.5426, 0.3806, 0.8595], ["Zn", 0.5474, 0.046, 0.6587], ["Zn", 0.1506, 0.2725, 0.6766], ["O", 0.9435, 0.2336, 0.9204], ["La", 0.8647, 0.1985, 0.5032], ["Zn", 0.4218, 0.2753, 0.6559], ["O", 0.6026, 0.466, 0.3826], ["O", 0.1079, 0.9498, 0.4275], ["Zn", 0.4479, 0.4188, 0.3974], ["O", 0.9666, 0.757, 0.5152], ["La", 0.2528, 0.242, 0.175], ["Zn", 0.9929, 0.4714, 0.3321], ["O", 0.5044, 0.7713, 0.4954], ["Zn", 0.3038, 0.3974, 0.8832], ["La", 0.7121, 0.3519, 0.2453], ["La", 0.735, 0.9635, 0.8932], ["La", 0.0372, 0.0088, 0.7928], ["O", 0.2905, 0.306, 0.7574], ["Zn", 0.7542, 0.4767, 0.0047], ["Zn", 0.0111, 0.1266, 0.0295], ["O", 0.4335, 0.8606, 0.0963], ["O", 0.6722, 0.4644, 0.8672], ["Zn", 0.3479, 0.5276, 0.6773], ["Zn", 0.1359, 0.5965, 0.5386], ["O", 0.2151, 0.7057, 0.4484], ["La", 0.7571, 0.0345, 0.2556], ["O", 0.3995, 0.1265, 0.1196], ["Zn", 0.3782, 0.6695, 0.4541], ["O", 0.8285, 0.3553, 0.0786], ["O", 0.9847, 0.7343, 0.0797], ["O", 0.6871, 0.1295, 0.6115], ["O", 0.6805, 0.181, 0.1244], ["Zn", 0.7633, 0.9736, 0.6149], ["Zn", 0.3829, 0.7272, 0.16], ["Zn", 0.9306, 0.8923, 0.09], ["Zn", 0.8921, 0.6281, 0.467], ["O", 0.3769, 0.8914, 0.3257], ["Zn", 0.9422, 0.8977, 0.4405], ["Zn", 0.9396, 0.2765, 0.7658], ["Zn", 0.5427, 0.8272, 0.3434], ["O", 0.4841, 0.0546, 0.4935], ["O", 0.9113, 0.6209, 0.3051], ["O", 0.0064, 0.1487, 0.3748], ["O", 0.2337, 0.1762, 0.5661], ["O", 0.7873, 0.6329, 0.9707], ["O", 0.0206, 0.5073, 0.4941], ["O", 0.6239, 0.8164, 0.9598], ["Zn", 0.7938, 0.6236, 0.7355], ["Zn", 0.6047, 0.8582, 0.1208], ["O", 0.4268, 0.1226, 0.7151], ["O", 0.072, 0.3174, 0.1409], ["O", 0.0188, 0.1717, 0.6657], ["O", 0.8864, 0.3547, 0.3406], ["Zn", 0.1388, 0.7248, 0.0213], ["O", 0.7242, 0.1559, 0.868], ["Zn", 0.1779, 0.9654, 0.0452], ["O", 0.7669, 0.9, 0.1006], ["Zn", 0.5446, 0.158, 0.0505], ["Zn", 0.6974, 0.2409, 0.7314], ["Zn", 0.4736, 0.8829, 0.9343], ["O", 0.5637, 0.3366, 0.7025], ["Zn", 0.9733, 0.3617, 0.0068], ["Zn", 0.7843, 0.2217, 0.9987], ["O", 0.1357, 0.9276, 0.1956], ["La", 0.3486, 0.1321, 0.8994], ["O", 0.1509, 0.8622, 0.9366], ["O", 0.4186, 0.7532, 0.8607], ["O", 0.0495, 0.3995, 0.728], ["O", 0.9228, 0.1194, 0.1664], ["O", 0.518, 0.0357, 0.9347], ["O", 0.9259, 0.8825, 0.2701], ["O", 0.9411, 0.9927, 0.963], ["Zn", 0.5643, 0.5822, 0.2569], ["O", 0.8065, 0.5566, 0.5826], ["Zn", 0.02, 0.02, 0.2683], ["Zn", 0.3427, 0.6144, 0.9401], ["Zn", 0.9694, 0.2541, 0.245], ["Zn", 0.1283, 0.4766, 0.0967], ["O", 0.2637, 0.4085, 0.035], ["O", 0.8638, 0.9166, 0.7351], ["O", 0.4693, 0.3074, 0.983], ["La", 0.624, 0.4844, 0.585], ["Zn", 0.2944, 0.048, 0.6557], ["O", 0.4119, 0.6281, 0.2982], ["La", 0.2483, 0.7992, 0.7799], ["O", 0.4135, 0.5057, 0.8266], ["O", 0.2343, 0.0164, 0.8025], ["La", 0.0821, 0.7317, 0.2798], ["O", 0.8226, 0.3272, 0.6541], ["O", 0.5845, 0.9605, 0.2541], ["O", 0.194, 0.634, 0.9004], ["La", 0.7935, 0.6916, 0.1631], ["Zn", 0.5842, 0.7806, 0.6357], ["O", 0.256, 0.1234, 0.3382], ["Zn", 0.9415, 0.643, 0.9445], ["O", 0.9424, 0.6508, 0.7757], ["O", 0.3068, 0.8977, 0.6002], ["Zn", 0.2365, 0.962, 0.3175], ["O", 0.0278, 0.504, 0.967], ["Zn", 0.9516, 0.787, 0.6791], ["Zn", 0.5909, 0.1726, 0.4715], ["Zn", 0.4305, 0.9902, 0.1984], ["Zn", 0.361, 0.1626, 0.4521], ["Zn", 0.1333, 0.1136, 0.4631], ["Zn", 0.9317, 0.4514, 0.6205], ["O", 0.8276, 0.001, 0.4692], ["Zn", 0.4226, 0.4277, 0.0899], ["O", 0.3712, 0.3988, 0.2508], ["O", 0.6319, 0.9143, 0.6938], ["Zn", 0.2834, 0.5428, 0.2506], ["La", 0.5848, 0.638, 0.9127], ["O", 0.6385, 0.6492, 0.7095], ["O", 0.4456, 0.5863, 0.0615], ["O", 0.1744, 0.1224, 0.0233], ["Zn", 0.0984, 0.5364, 0.8052], ["O", 0.7094, 0.1993, 0.3738], ["O", 0.0909, 0.8611, 0.6784], ["O", 0.6716, 0.5262, 0.1465], ["O", 0.2058, 0.5967, 0.682], ["O", 0.6238, 0.7337, 0.2453], ["Zn", 0.1672, 0.839, 0.5345]]}, "run_times": ["r²SCAN and HSE06 on the channel's crystal in our DFT code (4 atoms): 11 s on 16 vCPUs (Intel Xeon).", "melt, quench and vibrations of the glass with PET-MAD, 6 runs (126 atoms): 1,980 to 3,028 s each on 4 vCPUs (AMD EPYC).", "r²SCAN relaxation of the glass in our DFT code, 6 runs (126 atoms): 146 to 790 s each on 16 vCPUs (AMD EPYC).", "levels of the glass in our DFT code, once with HSE06 and twice with dielectric-dependent PBE0, 6 runs (126 atoms): 514 to 876 s each on 16 vCPUs (AMD EPYC).", "melt and quench of the insulator on the channel with PET-MAD, 10 runs (303 atoms): 1,223 to 1,751 s each on 16 vCPUs (AMD EPYC).", "r²SCAN relaxation of the stack in our DFT code, 10 runs (393 atoms): 594 to 1,675 s each on 16 vCPUs (Intel Xeon)."]}